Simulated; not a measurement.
{"formula": "Ba3ThSe7", "space_group": "Imm2", "property": "Seebeck coefficient against doping and temperature", "of": {"carriers": "holes"}, "method": {"name": "Boltzmann equation at a constant relaxation time, on r²SCAN's bands with spin–orbit coupling and without rVV10", "program": "The DFT code and BoltzTraP2 26.3.1", "known_error": "In our only tests with gaps over 1 eV in r²SCAN, on three oxides and TiCoSb, whose gaps reach 2.2 eV, it fell short of all 14 measured coefficients, typically by a third."}, "notes": ["BoltzTraP2 interpolated the bands from 307 k-points that symmetry leaves distinct, and misses further points near the edges by about 1 meV.", "Each mass is that of one parabolic band with as many holes and the same conductivity or Seebeck coefficient. Those are of the holes alone, and count the undoped crystal's own among them.", "The values without an axis are for grains of all orientations side by side.", "While one sign of carrier conducts, the coefficient depends on how the relaxation time changes with energy, and not on its length. The second set of values has scattering in proportion to the density of states, which in doped crystals missed measurements by more, nearly always falling short, and sometimes had the wrong sign.", "The highest power factor is sought among the dopings of 10¹⁷ to 10²¹ per cm³ that give the coefficient the carriers' own sign, and leave the Fermi level within 0.5 eV of the gap.", "Doping only moves the Fermi level in the static crystal's bands, which is crude at 10²¹ per cm³. Phonon drag and polarons are left out, and whether the crystal can be so doped or so heated isn't calculated.", "The remaining notes are on the crystal's structure and ground state.", "The gap in r²SCAN+rVV10 is typically 20 to 30% too narrow, by our tests."], "caution": "Some of these results are doubtful; see the notes after them.", "structure": {"cell": {"a": 5.825, "b": 12.484, "c": 9.534}, "sites": [["Ba", "2a", 0, 0, 0], ["Ba", "4d", 0, 0.2605, 0.2917], ["Th", "2b", 0, 0.5, 0.9072], ["Se", "2a", 0, 0, 0.3493], ["Se", "4c", 0.2955, 0, 0.699], ["Se", "4d", 0, 0.2664, 0.9479], ["Se", "4d", 0, 0.4046, 0.6113]], "relaxed_in": "r²SCAN+rVV10", "starting_structure": "a calculated one from the Materials Project"}, "values": {"net_doping_per_cm3": [1e+18, 1e+19, 1e+20, 1e+21], "seebeck_coefficient_microvolt_per_K": {"300 K": [598, 402, 226, 84], "600 K": [710, 512, 316, 129], "900 K": [153, 549, 362, 169]}, "seebeck_coefficient_with_scattering_by_density_of_states_microvolt_per_K": {"300 K": [477, 281, 104, 2], "600 K": [610, 412, 218, 51], "900 K": [-417, 442, 285, 101]}, "seebeck_coefficient_by_axis_microvolt_per_K": {"a": {"300 K": [604, 408, 228, 76], "600 K": [704, 506, 309, 118], "900 K": [-284, 517, 349, 153]}, "b": {"300 K": [602, 407, 231, 87], "600 K": [712, 513, 317, 129], "900 K": [747, 555, 357, 160]}, "c": {"300 K": [551, 356, 188, 96], "600 K": [723, 526, 334, 178], "900 K": [263, 620, 434, 258]}}, "conductivity_over_relaxation_time_1e18_per_ohm_m_s": {"300 K": [0.017, 0.17, 1.6, 10], "600 K": [0.0092, 0.092, 0.88, 6.7], "900 K": [0.0098, 0.059, 0.57, 4.7]}, "conductivity_over_relaxation_time_by_axis_1e18_per_ohm_m_s": {"a": {"300 K": [0.017, 0.17, 1.6, 10], "600 K": [0.009, 0.089, 0.86, 6.3], "900 K": [0.016, 0.056, 0.53, 4.3]}, "b": {"300 K": [0.03, 0.3, 2.7, 19], "600 K": [0.016, 0.16, 1.6, 12], "900 K": [0.011, 0.1, 1.0, 8.4]}, "c": {"300 K": [0.0051, 0.05, 0.39, 2.0], "600 K": [0.0023, 0.023, 0.21, 1.6], "900 K": [0.0028, 0.018, 0.17, 1.6]}}, "undoped_seebeck_coefficient_microvolt_per_K": {"600 K": -812, "900 K": -615}, "undoped_seebeck_coefficient_with_scattering_by_density_of_states_microvolt_per_K": {"600 K": -977, "900 K": -720}, "undoped_seebeck_coefficient_by_axis_microvolt_per_K": {"a": {"600 K": -990, "900 K": -711}, "b": {"600 K": 1188, "900 K": 855}, "c": {"600 K": -851, "900 K": -541}}, "undoped_conductivity_over_relaxation_time_1e18_per_ohm_m_s": {"600 K": 0.00022, "900 K": 0.017}, "undoped_conductivity_over_relaxation_time_by_axis_1e18_per_ohm_m_s": {"a": {"600 K": 0.00053, "900 K": 0.043}, "b": {"600 K": 4.9e-05, "900 K": 0.0026}, "c": {"600 K": 7e-05, "900 K": 0.0045}}, "undoped_carriers_of_each_sign_per_cm3": {"600 K": 2900000000000000.0, "900 K": 2.5e+17}, "fermi_level_below_the_valence_band_top_eV": {"300 K": [-0.11, -0.05, 0.02, 0.11], "600 K": [-0.3, -0.18, -0.06, 0.07], "900 K": [-0.52, -0.35, -0.17, 0.02]}, "conductivity_mass_in_electron_masses": {"300 K": [1.6, 1.6, 1.8, 2.7], "600 K": [3.1, 3.1, 3.2, 4.2], "900 K": [4.8, 4.8, 4.9, 5.9]}, "seebeck_mass_in_electron_masses": {"300 K": [2.2, 2.3, 2.6, 2.9], "600 K": [2.7, 2.7, 2.7, 2.5], "900 K": [2.6, 2.6, 2.6, 2.4]}, "highest_power_factor_over_relaxation_time_1e10_W_per_m_K2_s": {"300 K": 10, "600 K": 13, "900 K": 14}, "doping_at_that_power_factor_per_cm3": {"300 K": 4e+20, "600 K": 5e+20, "900 K": 7e+20}, "seebeck_coefficient_at_that_power_factor_microvolt_per_K": {"300 K": 146, "600 K": 187, "900 K": 194}, "gap_of_these_bands_eV": 1.16}, "ground_state": {"method": "r²SCAN+rVV10", "program": "dft", "energy_above_hull_meV_per_atom": 0, "magnetic_order": "none"}, "notes_on_the_results": {"notes": ["The undoped crystal's own electrons and holes change the coefficient by 10 μV/K or more up to 10¹⁹ per cm³ at 900 K, and the second set's often at heavier doping and lower temperature too. Those values hang on the gap, and on giving electrons and holes the same relaxation time. r²SCAN usually makes a gap too narrow. HSE06 gives these bands a gap of 1.72 eV.", "The bands have a gap of 1.16 eV, against a gap of 1.20 eV without spin–orbit coupling. r²SCAN puts empty f bands too low and filled ones too high, so these results would be unreliable if the narrow f bands of Th lay near a band edge, which this calculation doesn't tell.", "Within 0.3 eV of their top, the valence bands have maxima at a point near k = (0.56, 0, 0) (2 valleys, in one spin–orbit branch), at the zone-boundary point k = (0, 1, 0) (one valley, 0.07 eV lower), at a point near k = (0.36, 0, 0) (2 valleys, in one spin–orbit branch, 0.19 eV lower), at Γ (one valley, in one spin–orbit branch, 0.21 eV lower) and further off at other points. Here k is in the reciprocal axes of the conventional cell. Valleys with a barrier of under 15 meV between them count as one. Where the coupling parts the spins, a valley that is named for a point may lie beside it.", "The undoped values hang on the gap, and the coefficient above all on the assumption that electrons and holes have the same relaxation time. At 600 K they hold only for a perfect crystal, since a real one's defects can outnumber so few carriers. At 600 K the coefficient can be tens of μV/K off, since the sums count no state over 18 kT from the Fermi level. At 300 K the gap is too wide for the sums to give them."]}, "run_times": {"this_property": ["r²SCAN single point, 2 runs (11 atoms): 19 s (32 k-points) and 47 s (135 k-points) on 4 vCPUs (AMD EPYC).", "r²SCAN single point with band energies (11 atoms, 32 k-points, bands at 57 k-points): 13 s on 16 vCPUs (AMD EPYC).", "r²SCAN single point with band energies (11 atoms, 32 k-points, bands at 28 k-points): 32 s on 4 vCPUs (AMD EPYC).", "r²SCAN+SOC single point with band energies, 3 runs (11 atoms, 32 k-points): from 27 s (bands at 30 k-points) to 2.3 min (bands at 205 k-points) on 16 vCPUs (AMD EPYC), summing to 4.0 min.", "BoltzTraP2, band interpolation and Boltzmann transport (11 atoms, 20 bands, 307 irreducible k-points): 4 s on 4 vCPUs (Intel Xeon).", "BoltzTraP2, band interpolation and search for valleys (11 atoms, 20 bands, 307 irreducible k-points): 2 s on 4 vCPUs (Intel Xeon).", "Together these used 75 vCPU-minutes."]}}